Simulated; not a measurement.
{"formula": "Zn3Ga2Cr12S24", "space_group": "I-4m2", "property": "orbital make-up of the electronic states", "method": {"name": "r²SCAN, with Löwdin's projections of the states", "program": "our DFT code", "known_error": "In our tests on 61 crystals, our DFT code and VASP agreed within 0.05 eV on a centre and 1 point on a share nine times in ten, but another choice of orbitals often changes a share by 10 to 60% of itself, and typically moves a centre by 0.1 eV, or by 0.3 for an early metal's d and 0.7 for a metal's p."}, "notes": ["Our DFT code projects the states on free atoms' orbitals, made orthogonal by Löwdin's method, and our own script averages over energy, so counts and shares are approximate.", "A shell's centre is the mean energy of the middle 80% of its filled states, over all its element's atoms, and its marks are the means around their 10% and 90% points. Its count includes its share of the bonds, so a formally empty shell has one too.", "In our tests against measurement (in arXiv:1505.05245 and arXiv:2007.11150), r²SCAN put the d states of Zn and Cd 1.6 to 3.2 eV too high.", "Energies are from the valence-band top, and states are counted down to −17 eV. A shell may have gaps between its marks, so its centre is a mean and needn't be a level. Weight in a distant band can pull a mark far out, and the centre too.", "The shares of the highest filled and the lowest empty state are means over any states that are degenerate with them. Those within 0.3 eV can differ, since a flatter band nearby can outweigh that state.", "The rest of the states lies in shells that aren't named, such as most elements' outer s, or in no orbital, as between the atoms. Most metals' empty p shells aren't projected on, so their neighbours' counts and shares take in part of that weight.", "The remaining notes are on the crystal's structure and ground state.", "r²SCAN can choose the wrong magnetic order, or give one to a crystal that really has none."], "caution": "The crystal's structure or ground state is in some doubt; see the notes after the results.", "structure": {"cell": {"a": 7.064, "c": 29.914}, "sites": [["Zn", "2a", 0, 0, 0], ["Zn", "4f", 0, 0.5, 0.0826], ["Ga", "4e", 0, 0, 0.3305], ["Cr", "8i", 0.2376, 0, 0.7932], ["Cr", "8i", 0.2478, 0, 0.126], ["Cr", "8i", 0.2503, 0, 0.4579], ["S", "8i", 0.2302, 0, 0.5381], ["S", "8i", 0.2302, 0, 0.8728], ["S", "8i", 0.2313, 0, 0.2046], ["S", "8i", 0.2645, 0, 0.3766], ["S", "8i", 0.268, 0, 0.7117], ["S", "8i", 0.2698, 0, 0.0446]], "relaxed_in": "r²SCAN", "starting_structure": "a guess, made by putting other elements into another crystal's structure, and relaxing or resizing it with learned potentials"}, "values": {"filled_shells": {"Zn 3d": {"electrons_per_atom": 10.0, "centre_eV": -6.97, "lower_mark_eV": -7.2, "upper_mark_eV": -6.1}, "Ga 4s": {"electrons_per_atom": 1.0, "centre_eV": -8.39, "lower_mark_eV": -14.0, "upper_mark_eV": -4.2}, "Ga 4p": {"electrons_per_atom": 1.6, "centre_eV": null, "lower_mark_eV": null, "upper_mark_eV": -2.2}, "Cr 3d": {"electrons_per_atom": 4.7, "centre_eV": -2.25, "lower_mark_eV": -5.4, "upper_mark_eV": -0.8}, "S 3p": {"electrons_per_atom": 4.7, "centre_eV": -3.15, "lower_mark_eV": -5.5, "upper_mark_eV": -1.1}}, "shares_within_0.3_eV_of_the_valence_band_top_percent": {"S 3p": 57, "Cr 3d": 39, "the rest": 4}, "shares_within_0.3_eV_of_the_conduction_band_bottom_percent": {"Cr 3d": 50, "Ga 4s": 21, "S 3p": 15, "Ga 4p": 1, "the rest": 13}, "shares_of_the_highest_filled_state_percent": {"S 3p": 54, "Cr 3d": 42, "the rest": 3}, "shares_of_the_lowest_empty_state_percent": {"Cr 3d": 50, "Ga 4s": 23, "S 3p": 14, "the rest": 14}, "other_spins_edge_below_the_valence_band_top_eV": 0.34, "other_spins_edge_above_the_conduction_band_bottom_eV": 0.33, "top_and_bottom_have_opposite_spins": true}, "ground_state": {"method": "r²SCAN", "program": "our DFT code", "energy_above_hull_meV_per_atom": 0, "magnetic_order": "ferrimagnetic", "kind_of_order_is_decided_in_this_method": false}, "notes_on_the_results": {"notes": ["Part of Ga 4p lies far down, among the s bands, which pull its lower mark down to −13.4 eV, and can pull its centre too, which comes out at −7.06 eV, so neither is given as a value.", "The remaining notes are on the crystal's structure and ground state.", "The magnetic order is undecided, since the lowest states are too close to rank with confidence.", "The gap depends on the order: in r²SCAN and on the same k-points, another state, with opposed spins and no net moment, has a gap that is 0.44 eV wider.", "Without a U, the gap in r²SCAN of a compound with moments on an open d shell can be several times too narrow."]}, "run_times": {"this_property": ["Our DFT code, r²SCAN single point with density of states (41 atoms, 5×5×5 k-mesh, 8×8×8 k-mesh for the density of states, spin-polarised): 11 min on 16 vCPUs (AMD EPYC)."]}}